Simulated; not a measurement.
{"formula": "Ag5Co2F12", "space_group": "C2/m", "property": "infrared spectrum", "method": {"name": "PBEsol+U (U = 5 eV on Ag and 3.32 eV on Co), from the harmonic vibrations at Γ and the Born charges", "program": "dft", "known_error": "In our tests of r²SCAN on 200 measured infrared and Raman lines of 41 crystals, half of the frequencies were within 1.6% and nine in ten within 7%, soft ones worst, but no intensity was compared with a measurement; none of those tests was on a magnet or was in PBEsol+U."}, "notes": ["By symmetry, the optical modes are 15Ag + 12Bg, seen in Raman spectra alone; and 11Au + 16Bu, seen in infrared spectra alone.", "Only a few kinds of bond are examined in naming a mode's motion, so it may also stretch others.", "The lines are at their harmonic, transverse frequencies. Stability away from Γ wasn't calculated. Intensities are areas, averaged over directions and for a mole of the formula as it's written. A relative one has the largest as 100, and is null where symmetry forbids the line. Brackets give the direction of the field that is absorbed. Only the main shares of the kinetic energy are given.", "The remaining notes are on the crystal's structure and ground state.", "r²SCAN+U can choose the wrong magnetic order, or give one to a crystal that really has none."], "caution": "Some of these results are doubtful; see the notes after them.", "structure": {"cell": {"a": 12.495, "b": 6.1, "c": 7.482, "beta": 108.69}, "sites": [["Ag", "2a", 0, 0, 0], ["Ag", "4i", 0.2948, 0, 0.106], ["Ag", "4i", 0.3007, 0, 0.6908], ["Co", "4h", 0, 0.2487, 0.5], ["F", "4i", -0.0063, 0, 0.3292], ["F", "4i", 0.5037, 0, 0.6759], ["F", "8j", 0.1345, 0.2344, 0.0663], ["F", "8j", 0.1549, 0.2637, 0.5726]], "relaxed_in": "r²SCAN+U (U = 2.3 eV on Co)", "starting_structure": "a calculated one from the Alexandria database"}, "values": {"infrared_active_lines": 27, "strongest_line_cm-1": 557, "its_intensity_km_per_mol": 1065, "total_intensity_km_per_mol": 4276, "highest_polar_longitudinal_frequency_cm-1": 603, "lines": [{"frequency_cm-1": 42, "symmetry": "Bu (⊥ b)", "relative_intensity": 0, "raman_active": false, "kinetic_energy": "Ag 68%, F 21%"}, {"frequency_cm-1": 46, "symmetry": "Au (∥ b)", "relative_intensity": 0, "raman_active": false, "kinetic_energy": "Ag 42%, F 33%, Co 25%"}, {"frequency_cm-1": 50, "symmetry": "Bg", "relative_intensity": null, "raman_active": true, "kinetic_energy": "Ag 84%, F 15%"}, {"frequency_cm-1": 50, "symmetry": "Ag", "relative_intensity": null, "raman_active": true, "kinetic_energy": "Ag 91%"}, {"frequency_cm-1": 67, "symmetry": "Ag", "relative_intensity": null, "raman_active": true, "kinetic_energy": "F 57%, Ag 43%"}, {"frequency_cm-1": 69, "symmetry": "Bu (⊥ b)", "relative_intensity": 0, "raman_active": false, "kinetic_energy": "Ag 86%"}, {"frequency_cm-1": 70, "symmetry": "Au (∥ b)", "relative_intensity": 0, "raman_active": false, "kinetic_energy": "Ag 73%"}, {"frequency_cm-1": 76, "symmetry": "Ag", "relative_intensity": null, "raman_active": true, "kinetic_energy": "Ag 62%, F 38%"}, {"frequency_cm-1": 80, "symmetry": "Bu (⊥ b)", "relative_intensity": 4, "raman_active": false, "kinetic_energy": "Ag 83%"}, {"frequency_cm-1": 87, "symmetry": "Bg", "relative_intensity": null, "raman_active": true, "kinetic_energy": "Ag 71%, F 22%"}, {"frequency_cm-1": 88, "symmetry": "Bu (⊥ b)", "relative_intensity": 5, "raman_active": false, "kinetic_energy": "F 57%, Ag 32%"}, {"frequency_cm-1": 88, "symmetry": "Ag", "relative_intensity": null, "raman_active": true, "kinetic_energy": "Ag 93%"}, {"frequency_cm-1": 93, "symmetry": "Bg", "relative_intensity": null, "raman_active": true, "kinetic_energy": "F 77%"}, {"frequency_cm-1": 94, "symmetry": "Ag", "relative_intensity": null, "raman_active": true, "kinetic_energy": "Ag 90%"}, {"frequency_cm-1": 111, "symmetry": "Bu (⊥ b)", "relative_intensity": 6, "raman_active": false, "kinetic_energy": "Ag 63%, F 26%"}, {"frequency_cm-1": 114, "symmetry": "Au (∥ b)", "relative_intensity": 2, "raman_active": false, "kinetic_energy": "Ag 82%, F 16%"}, {"frequency_cm-1": 124, "symmetry": "Bg", "relative_intensity": null, "raman_active": true, "kinetic_energy": "F 91%"}, {"frequency_cm-1": 139, "symmetry": "Au (∥ b)", "relative_intensity": 0, "raman_active": false, "kinetic_energy": "F 98%"}, {"frequency_cm-1": 149, "symmetry": "Bg", "relative_intensity": null, "raman_active": true, "kinetic_energy": "F 54%, Co 38%"}, {"frequency_cm-1": 150, "symmetry": "Bu (⊥ b)", "relative_intensity": 2, "raman_active": false, "kinetic_energy": "Ag 67%, F 29%"}, {"frequency_cm-1": 164, "symmetry": "Au (∥ b)", "relative_intensity": 5, "raman_active": false, "kinetic_energy": "F 91%"}, {"frequency_cm-1": 167, "symmetry": "Bg", "relative_intensity": null, "raman_active": true, "kinetic_energy": "F 75%"}, {"frequency_cm-1": 168, "symmetry": "Bu (⊥ b)", "relative_intensity": 7, "raman_active": false, "kinetic_energy": "F 59%, Ag 32%"}, {"frequency_cm-1": 178, "symmetry": "Ag", "relative_intensity": null, "raman_active": true, "kinetic_energy": "F 90%"}, {"frequency_cm-1": 181, "symmetry": "Bu (⊥ b)", "relative_intensity": 20, "raman_active": false, "kinetic_energy": "F 78%"}, {"frequency_cm-1": 183, "symmetry": "Bg", "relative_intensity": null, "raman_active": true, "kinetic_energy": "Co 67%, F 33%"}, {"frequency_cm-1": 185, "symmetry": "Au (∥ b)", "relative_intensity": 31, "raman_active": false, "kinetic_energy": "F 77%, Co 16%"}, {"frequency_cm-1": 191, "symmetry": "Au (∥ b)", "relative_intensity": 6, "raman_active": false, "kinetic_energy": "F 91%"}, {"frequency_cm-1": 192, "symmetry": "Ag", "relative_intensity": null, "raman_active": true, "kinetic_energy": "F 99%"}, {"frequency_cm-1": 193, "symmetry": "Bg", "relative_intensity": null, "raman_active": true, "kinetic_energy": "F 78%"}, {"frequency_cm-1": 208, "symmetry": "Ag", "relative_intensity": null, "raman_active": true, "kinetic_energy": "F 87%"}, {"frequency_cm-1": 209, "symmetry": "Bu (⊥ b)", "relative_intensity": 4, "raman_active": false, "kinetic_energy": "F 89%"}, {"frequency_cm-1": 240, "symmetry": "Bu (⊥ b)", "relative_intensity": 16, "raman_active": false, "kinetic_energy": "F 88%"}, {"frequency_cm-1": 245, "symmetry": "Ag", "relative_intensity": null, "raman_active": true, "kinetic_energy": "F 94%"}, {"frequency_cm-1": 254, "symmetry": "Bu (⊥ b)", "relative_intensity": 4, "raman_active": false, "kinetic_energy": "F 87%"}, {"frequency_cm-1": 272, "symmetry": "Bg", "relative_intensity": null, "raman_active": true, "kinetic_energy": "F 98%"}, {"frequency_cm-1": 283, "symmetry": "Ag", "relative_intensity": null, "raman_active": true, "kinetic_energy": "F 99%"}, {"frequency_cm-1": 307, "symmetry": "Bg", "relative_intensity": null, "raman_active": true, "kinetic_energy": "F 100%", "motion": "stretches Co–F"}, {"frequency_cm-1": 308, "symmetry": "Bu (⊥ b)", "relative_intensity": 0, "raman_active": false, "kinetic_energy": "F 93%"}, {"frequency_cm-1": 313, "symmetry": "Bu (⊥ b)", "relative_intensity": 0, "raman_active": false, "kinetic_energy": "F 98%", "motion": "stretches Co–F"}, {"frequency_cm-1": 317, "symmetry": "Ag", "relative_intensity": null, "raman_active": true, "kinetic_energy": "Co 54%, F 46%"}, {"frequency_cm-1": 325, "symmetry": "Au (∥ b)", "relative_intensity": 13, "raman_active": false, "kinetic_energy": "F 94%", "motion": "stretches Co–F"}, {"frequency_cm-1": 355, "symmetry": "Au (∥ b)", "relative_intensity": 71, "raman_active": false, "kinetic_energy": "F 78%, Ag 21%"}, {"frequency_cm-1": 358, "symmetry": "Bg", "relative_intensity": null, "raman_active": true, "kinetic_energy": "F 91%", "motion": "stretches Co–F"}, {"frequency_cm-1": 368, "symmetry": "Ag", "relative_intensity": null, "raman_active": true, "kinetic_energy": "F 97%", "motion": "stretches Co–F"}, {"frequency_cm-1": 373, "symmetry": "Au (∥ b)", "relative_intensity": 27, "raman_active": false, "kinetic_energy": "F 81%, Co 18%", "motion": "stretches Co–F"}, {"frequency_cm-1": 380, "symmetry": "Ag", "relative_intensity": null, "raman_active": true, "kinetic_energy": "F 92%"}, {"frequency_cm-1": 388, "symmetry": "Bu (⊥ b)", "relative_intensity": 43, "raman_active": false, "kinetic_energy": "F 81%, Ag 18%"}, {"frequency_cm-1": 433, "symmetry": "Bu (⊥ b)", "relative_intensity": 33, "raman_active": false, "kinetic_energy": "F 62%, Co 38%", "motion": "stretches Co–F"}, {"frequency_cm-1": 451, "symmetry": "Ag", "relative_intensity": null, "raman_active": true, "kinetic_energy": "F 76%, Co 24%", "motion": "stretches Co–F"}, {"frequency_cm-1": 503, "symmetry": "Au (∥ b)", "relative_intensity": 0, "raman_active": false, "kinetic_energy": "F 100%", "motion": "stretches Co–F"}, {"frequency_cm-1": 516, "symmetry": "Ag", "relative_intensity": null, "raman_active": true, "kinetic_energy": "F 100%", "motion": "stretches Co–F"}, {"frequency_cm-1": 548, "symmetry": "Bg", "relative_intensity": null, "raman_active": true, "kinetic_energy": "F 65%, Co 35%", "motion": "stretches Co–F"}, {"frequency_cm-1": 557, "symmetry": "Bu (⊥ b)", "relative_intensity": 100, "raman_active": false, "kinetic_energy": "F 62%, Co 38%", "motion": "stretches Co–F"}]}, "ground_state": {"method": "r²SCAN+U", "program": "dft", "energy_above_hull_meV_per_atom": 21, "magnetic_order": "antiferromagnetic"}, "notes_on_the_results": {"notes": ["In r²SCAN+U the gap is under 0.3 eV, so the crystal was relaxed again in PBEsol+U, with a U of 5 eV on Ag and 3.32 eV on Co. These results are for that crystal, and the structure that is given is the one from which it began. The new cell is 1.9% larger, and its gap on the k-mesh is 0.84 eV.", "The Born charges, as means over directions and each element's atoms, are 1.56 for Ag, 3.08 for Co and −1.16 for F. A line's dipole needn't follow from the mean Born charges, since their principal values run from 1.23 to 2.81 for Ag, from 2.03 to 3.66 for Co and from −1.94 to −0.50 for F.", "The remaining notes are on the crystal's structure and ground state.", "The crystal has moments on Ag, which has no U, and in our tests on such compounds so narrow a gap in r²SCAN+U was typically a seventh of HSE06's."]}, "run_times": {"this_property": ["PBEsol+U single point, 2 runs (38 atoms, 18 k-points, spin-polarised): 38 to 46 s each on 4 vCPUs (Intel Xeon).", "PBEsol+U single point, 2 runs (38 atoms, spin-polarised): 43 s (72 k-points) and 87 s (96 k-points) on 16 vCPUs (Intel Xeon).", "PBEsol+U search for the lowest filling of the orbitals (38 atoms, 9 k-points, spin-polarised, light settings): 6.0 min on 4 vCPUs (Intel Xeon).", "PBEsol+U relaxation (38 atoms, 36 k-points, spin-polarised, 8 steps): 2.2 min on 16 vCPUs (Intel Xeon).", "PBEsol+U single point with band energies, 2 runs (38 atoms, 72 k-points, spin-polarised): 58 s (bands at 35 k-points) and 98 s (bands at 97 k-points) on 16 vCPUs (Intel Xeon).", "PBEsol+U DFPT Γ-point phonons, permittivity and Born charges with their ground state (38 atoms, 48 k-points, further k-points of its own for the field's response, spin-polarised): 28 min on 16 vCPUs (Intel Xeon).", "Together these used 9.8 vCPU-hours."]}}